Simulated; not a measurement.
{"formula": "RbNa2RhH6", "space_group": "P-3m1", "property": "Bader charges", "method": {"name": "r²SCAN, with Bader's analysis of the density", "program": "our DFT code", "known_error": "In our tests on over 100 crystals, our DFT code's and VASP's mean charges of an element differed by 0.01 e in the median, and by about 0.3 e at most, in perchlorates, where our DFT code's match a calculation with all the electrons."}, "notes": ["A Bader charge is not an oxidation state: in a salt it's usually smaller, and in an alloy it also counts how the atoms share the space.", "Our own script averages the atoms' charges, and gives any maximum of the density on a bond between two like atoms of a non-metal or metalloid to those atoms.", "The remaining notes are on the crystal's structure and ground state.", "The gap in r²SCAN is typically 20 to 30% too narrow, by our tests."], "values": {"mean_charges_e": {"Rb": 0.83, "Na": 0.85, "Rh": 0.06, "H": -0.43}, "mean_basin_volumes_Å3": {"Rb": 29.6, "Na": 10.0, "Rh": 18.7, "H": 12.0}}, "structure": {"cell": {"a": 5.302, "c": 6.966}, "sites": [["Rb", "1a", 0, 0, 0], ["Na", "2d", "1/3", "2/3", 0.4345], ["Rh", "1b", 0, 0, 0.5], ["H", "6i", 0.1447, 0.8553, 0.6434]], "relaxed_in": "r²SCAN", "starting_structure": "a calculated one from the Alexandria database"}, "ground_state": {"method": "r²SCAN", "program": "our DFT code", "energy_above_hull_meV_per_atom": 41, "magnetic_order": "none"}, "notes_on_the_results": {"notes": ["The basins leave out 17% of the cell, where the density is under 0.001 electrons per bohr³."]}, "run_times": {"this_property": ["Our DFT code, r²SCAN single point with Bader charges (10 atoms, 288 k-points): 14 s on 4 vCPUs (Intel Xeon)."]}}